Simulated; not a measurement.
{"formula": "Na2TlSnBr6", "space_group": "R3", "property": "relaxed structure and formation energy", "method": {"name": "r²SCAN+rVV10", "program": "our DFT code"}, "notes": ["A learned potential took the relaxation's first steps, and DFT finished it. No distortion of lower symmetry was looked for, except any that an order of spins or orbitals brings, so the crystal may be unstable against one.", "The values with spin–orbit coupling rest on a further run, with no atom moved and the spins started along c. All the others leave it out. In our tests on six compounds, our DFT code and VASP differed by 0.01 eV per atom on average in the coupling's effect on the formation energy.", "The hull is built from a list of measured and predicted phases of these elements, in the same method. Most of those were relaxed by a learned potential and then loosely by DFT, which in a few left the potential's cell as it was.", "Without spin–orbit coupling, which lowers free atoms of Tl, Pb, Bi and Po, the cohesive energy is too high.", "A label such as Na1 counts that element's sites, in the structure's order.", "The formation energy is relative to bcc Na, hcp Tl, grey Sn and solid Br₂.", "Our list of phases has no other structure of this formula, so none was compared.", "Its gap is called direct or indirect in the zone of the magnetic cell, which is twice as large as the crystal's primitive cell and folds its bands.", "r²SCAN+rVV10 can choose the wrong magnetic order, or give one to a crystal that really has none."], "caution": "Some of these results are doubtful; see the notes after them.", "structure": {"cell": {"a": 7.395, "c": 20.386}, "sites": [["Na", "3a", 0, 0, 0], ["Na", "3a", 0, 0, 0.4834], ["Tl", "3a", 0, 0, 0.1892], ["Sn", "3a", 0, 0, 0.6732], ["Br", "9b", 0.011, 0.6595, 0.4139], ["Br", "9b", 0.0451, 0.3132, 0.5876]], "relaxed_in": "r²SCAN+rVV10", "before_relaxation": {"source": "a calculated one from the Alexandria database", "space_group": "R3", "cell": {"a": 7.575, "c": 20.894}, "sites": [["Na", "3a", 0, 0, 0], ["Na", "3a", 0, 0, 0.4874], ["Tl", "3a", 0, 0, 0.1908], ["Sn", "3a", 0, 0, 0.679], ["Br", "9b", 0.0101, 0.6533, 0.4182], ["Br", "9b", 0.0272, 0.3034, 0.5941]]}}, "values": {"formation_energy_eV_per_atom": -1.16, "energy_above_hull_meV_per_atom": 88, "cohesive_energy_eV_per_atom": 2.86, "band_gap_eV": 0.2, "gap_is_direct": false, "least_direct_gap_eV": 0.35, "density_g_per_cm3": 4.38, "volume_Å3_per_atom": 32.18, "magnetic_order": "antiferromagnetic", "kind_of_order_is_decided_in_this_method": true, "net_moment_μB_per_formula_unit": 0.0, "formation_energy_with_spin_orbit_eV_per_atom": -1.14, "band_gap_with_spin_orbit_eV": 0.17, "dimensions_of_bonding": 3, "is_polar": true, "nearest_neighbours_Å": {"Sn–Br": 2.78, "Na–Br": 2.9, "Tl–Br": 3.17}, "neighbours": {"Na1": "6 Br (3 at 2.90 and 3 at 2.98 Å) [NaBr₆ octahedron, angles 81 to 96°]", "Na2": "6 Br (3 at 2.93 and 3 at 3.04 Å) [NaBr₆ octahedron, angles 76 to 99°]", "Tl": "6 Br (3 at 3.17 and 3 at 3.33 Å) [TlBr₆ octahedron, angles 80 to 104°]", "Sn": "6 Br (3 at 2.78 and 3 at 2.80 Å) [SnBr₆ octahedron, angles 85 to 96°]", "Br1": "1 Sn at 2.80 Å, 2 Na at 2.93 and 2.98 Å and 1 Tl at 3.33 Å", "Br2": "1 Sn at 2.78 Å, 2 Na at 2.90 and 3.04 Å and 1 Tl at 3.17 Å"}, "shortest_distances_of_other_pairs_Å": {"Na–Tl": 3.86, "Na–Sn": 3.87}, "lowest_mixture_of_other_formulas": [{"formula": "Tl2SnBr6", "space_group": "P2_1/c", "share_of_atoms": 0.45, "formation_energy_eV_per_atom": -0.897, "structure_is_from": "Alexandria"}, {"formula": "NaBr", "space_group": "Fm-3m", "share_of_atoms": 0.4, "formation_energy_eV_per_atom": -1.8, "structure_is_from": "the Materials Project"}, {"formula": "SnBr2", "space_group": "Pnma", "share_of_atoms": 0.15, "formation_energy_eV_per_atom": -0.832, "structure_is_from": "the Materials Project"}], "energy_above_that_mixture_meV_per_atom": 88}, "notes_on_the_results": {"notes": ["Through its 6 Br, Na1 shares a face with 1 Tl, edges with 3 Sn, and corners with 6 Na (Na–Br–Na 126 to 146°) and 3 Tl. Through its 6 Br, Na2 shares a face with 1 Sn, edges with 3 Tl, and corners with 6 Na (Na–Br–Na 126 to 146°) and 3 Sn. Through its 6 Br, Tl shares a face with 1 Na, edges with 3 Na, and corners with 3 Na and 6 Sn. Through its 6 Br, Sn shares a face with 1 Na, edges with 3 Na, and corners with 3 Na and 6 Tl.", "Spin–orbit coupling changes the gap by at most a third, and on average narrows the direct gaps by under a third of the least one, so the bands are taken not to be inverted by it.", "In r²SCAN+rVV10, a gap as narrow as this crystal's is often half the real one, or less."], "on_the_method": {"known_error": "On compounds with a large volume per atom in our tests, it missed measured formation enthalpies by 0.06 eV per atom and volumes by 1.7% on average. Its competing phases and elements may have used any of our builds. Put on one zero, their energies agreed within 0.13 meV per atom in nine of ten, but about one magnetic run in fifty ended in another state."}}, "run_times": {"relaxation_and_ground_state": ["The learned potential PET-MAD, first guess at the structure, which DFT may not use (10 atoms): 10 s on 4 vCPUs (AMD EPYC).", "Our DFT code, r²SCAN+rVV10 single point, 3 runs (10 atoms): from 11 s (4×4×4 k-mesh, light settings) to 29 s (4×4×4 k-mesh, spin-polarised, light settings) on 4 vCPUs (Intel Xeon), summing to 55 s.", "Our DFT code, r²SCAN+rVV10 single point, 4 runs (20 atoms, 32 k-points, spin-polarised, light settings): 5 to 34 s each on 16 vCPUs, summing to 89 s.", "Our DFT code, r²SCAN+rVV10 relaxation, 4 runs (spin-polarised): from 26 s (10 atoms, 320 k-points, 2 steps) to 4.1 min (20 atoms, 200 k-points, 4 steps) on 16 vCPUs (Intel Xeon), summing to 5.9 min.", "Our DFT code, r²SCAN+rVV10 single point with band energies, 3 runs (20 atoms, spin-polarised): from 34 s (18 k-points, bands at 13 k-points) to 2.6 min (200 k-points, bands at 102 k-points) on 16 vCPUs (Intel Xeon), summing to 4.9 min.", "Our DFT code, r²SCAN+rVV10+SOC single point with band energies, 2 runs (20 atoms, 18 k-points): 82 s (with a search for the band edges over many further k-points) and 83 s (bands at 13 k-points) on 16 vCPUs (Intel Xeon).", "Together these used 4.1 vCPU-hours."]}}